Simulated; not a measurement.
{"formula": "TiCoOsAl", "space_group": "F-43m", "property": "relaxed structure and formation energy", "method": {"name": "r²SCAN", "program": "our DFT code", "known_error": "On alloys and other crystals with few anions or none in our tests, it missed measured formation enthalpies by 0.05 eV per atom and volumes by 1.5% on average. Its competing phases and elements may have used any of our builds. Put on one zero, their energies agreed within 0.13 meV per atom in nine of ten, but about one magnetic run in fifty ended in another state."}, "notes": ["A learned potential took the relaxation's first steps, and DFT finished it. No distortion of lower symmetry was looked for, except any that an order of spins or orbitals brings, so the crystal may be unstable against one.", "The values with spin–orbit coupling rest on a further run, with no atom moved. All the others leave it out. In our tests on six compounds, our DFT code and VASP differed by 0.01 eV per atom on average in the coupling's effect on the formation energy.", "The hull is built from a list of measured and predicted phases of these elements, in the same method. Most of those were relaxed by a learned potential and then loosely by DFT, which in a few left the potential's cell as it was.", "In our tests the cohesive energies of 22 transition metals missed by 0.4 eV per atom on average, and a compound carries its elements' errors in proportion.", "Our list of phases has no other structure of this formula, so none was compared.", "r²SCAN puts the magnetic metals Cr, Fe and Co too low in energy beside many of their compounds, so one that has been made can seem unstable, most of all where that element is among its competing phases. In our tests, the formation energies of CoSb, Co₂P, Zr₂Co, HfCo₂, FeGe, FeSi and Cr₃Si lay about 0.1 to 0.2 eV per atom above measured ones, but those of Pt's alloys with Cr or Fe (CrPt₃, FePt, FePt₃ and Fe₃Pt) lay about as far below.", "Its two gaps alone don't show whether spin–orbit coupling has inverted the bands.", "In an intermetallic compound, boride, carbide or silicide of a transition metal, the gap in r²SCAN can be too wide as well as too narrow."], "caution": "Some of these results are doubtful; see the notes after them.", "structure": {"cell": {"a": 5.946}, "sites": [["Ti", "4a", 0, 0, 0], ["Co", "4c", 0.25, 0.25, 0.25], ["Os", "4d", 0.75, 0.75, 0.75], ["Al", "4b", 0.5, 0.5, 0.5]], "relaxed_in": "r²SCAN", "before_relaxation": {"source": "a calculated one from the Open Quantum Materials Database", "space_group": "F-43m", "cell": {"a": 5.97}, "sites": [["Ti", "4a", 0, 0, 0], ["Co", "4c", 0.25, 0.25, 0.25], ["Os", "4d", 0.75, 0.75, 0.75], ["Al", "4b", 0.5, 0.5, 0.5]]}}, "values": {"formation_energy_eV_per_atom": -0.653, "energy_above_hull_meV_per_atom": 19, "cohesive_energy_eV_per_atom": 5.93, "band_gap_eV": 0.22, "gap_is_direct": false, "least_direct_gap_eV": 0.28, "density_g_per_cm3": 10.24, "volume_Å3_per_atom": 13.14, "magnetic_order": "none", "formation_energy_with_spin_orbit_eV_per_atom": -0.642, "band_gap_with_spin_orbit_eV": 0.16, "least_direct_gap_with_spin_orbit_eV": 0.23, "dimensions_of_bonding": 3, "is_polar": false, "nearest_neighbours_Å": {"Co–Al": 2.57, "Ti–Co": 2.57, "Ti–Os": 2.57}, "neighbours": {"Ti": "4 Co at 2.57 Å, 4 Os at 2.57 Å and 6 Al at 2.97 Å", "Co": "4 Ti at 2.57 Å, 4 Al at 2.57 Å and 6 Os at 2.97 Å", "Os": "4 Ti at 2.57 Å, 4 Al at 2.57 Å and 6 Co at 2.97 Å", "Al": "4 Co at 2.57 Å, 4 Os at 2.57 Å and 6 Ti at 2.97 Å"}, "lowest_mixture_of_other_formulas": [{"formula": "CoAl", "space_group": "Pm-3m", "share_of_atoms": 0.5, "formation_energy_eV_per_atom": -0.537, "structure_is_from": "the Materials Project"}, {"formula": "TiOs", "space_group": "Pm-3m", "share_of_atoms": 0.5, "formation_energy_eV_per_atom": -0.806, "structure_is_from": "the Materials Project"}], "energy_above_that_mixture_meV_per_atom": 19}, "notes_on_the_results": {"notes": ["With a gap as narrow as this crystal's, r²SCAN can put the wrong valley lowest, as it does in Ge.", "The formation energy is relative to ω-Ti (lower in r²SCAN than its usual form), ferromagnetic fcc Co (lower in r²SCAN than its usual form), hcp Os and fcc Al.", "No moments survive from a start with parallel spins.", "The band gap is indirect, from Γ to X. The least direct gap lies at Γ."]}, "run_times": {"relaxation_and_ground_state": ["The learned potential PET-OMat, first guess at the structure, which DFT may not use (4 atoms): 6 s on 4 vCPUs (AMD EPYC).", "Our DFT code, r²SCAN single point, 6 runs (4 atoms): from 4 s (6×6×6 k-mesh, light settings) to 8 s (6×6×6 k-mesh, spin-polarised) on 4 vCPUs (Intel Xeon), summing to 32 s.", "Our DFT code, r²SCAN relaxation (4 atoms, 7×7×7 k-mesh, 5 steps): 7 s on 4 vCPUs (Intel Xeon).", "Our DFT code, r²SCAN single point with band energies, 3 runs (4 atoms, 432 k-points): from 4 s (bands at 2 k-points) to 8 s (bands at 17 k-points) on 4 vCPUs (Intel Xeon), summing to 18 s.", "Our DFT code, r²SCAN+SOC single point with band energies, 2 runs (4 atoms, 6×6×6 k-mesh): 6 s (bands at 6 k-points) and 8 s (with a search for the band edges over many further k-points) on 4 vCPUs (Intel Xeon).", "Together these used 5.1 vCPU-minutes."]}}